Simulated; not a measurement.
{"formula": "FeGeOSe", "space_group": "Pca2_1", "property": "relaxed structure and formation energy", "method": {"name": "r²SCAN+rVV10", "program": "dft", "known_error": "On layered crystals in our tests, it missed measured formation enthalpies by 0.08 eV per atom and volumes by 1.9% on average. Its competing phases and elements may have used any of our builds. Put on one zero, their energies agreed within 0.13 meV per atom in nine of ten, but about one magnetic run in fifty ended in another state."}, "notes": ["The hull is built from a list of measured and predicted phases of these elements, in the same method. Most of those were relaxed by a learned potential and then loosely by DFT, which in a few left the potential's cell as it was.", "In our tests the cohesive energies of 22 transition metals missed by 0.4 eV per atom on average, and a compound carries its elements' errors in proportion.", "Our list of phases has no other structure of this formula, so none was compared.", "Its gap is called direct or indirect in the zone of the magnetic cell, which is twice as large as the crystal's primitive cell and folds its bands.", "Without a U, the gap in r²SCAN+rVV10 of a compound with moments on an open d shell can be several times too narrow.", "r²SCAN+rVV10 can choose the wrong magnetic order, or give one to a crystal that really has none."], "caution": "Some of these results are doubtful; see the notes after them.", "structure": {"cell": {"a": 5.726, "b": 8.923, "c": 5.711}, "sites": [["Fe", "4a", 0.0874, 0.049, 0], ["Ge", "4a", -0.0034, 0.6829, 0.1286], ["O", "4a", 0.0878, 0.0997, 0.6708], ["Se", "4a", 0.0656, 0.7166, 0.6871]], "relaxed_in": "r²SCAN+rVV10", "before_relaxation": {"source": "a calculated one from the Open Quantum Materials Database", "space_group": "Pca2_1", "cell": {"a": 5.734, "b": 9.02, "c": 5.775}, "sites": [["Fe", "4a", 0.1156, 0.0669, 0], ["Ge", "4a", 0.0086, 0.6785, 0.1414], ["O", "4a", 0.0606, 0.0929, 0.6614], ["Se", "4a", 0.0213, 0.6745, 0.6053]]}}, "values": {"formation_energy_eV_per_atom": -0.68, "energy_above_hull_meV_per_atom": 224, "cohesive_energy_eV_per_atom": 4.31, "band_gap_eV": 0.87, "gap_is_direct": false, "least_direct_gap_eV": 1.06, "density_g_per_cm3": 5.09, "volume_Å3_per_atom": 18.24, "magnetic_order": "antiferromagnetic", "kind_of_order_is_decided_in_this_method": true, "net_moment_μB_per_formula_unit": 0.0, "dimensions_of_bonding": 2, "is_polar": true, "nearest_neighbours_Å": {"Fe–O": 1.93, "Ge–O": 2.01, "Fe–Se": 2.51}, "neighbours": {"Fe": "3 O (2 at 1.93 and 1 at 2.15 Å) and 1 Se at 2.51 Å [FeO₃Se, with angles of 86 to 131°]", "Ge": "1 O at 2.01 Å, 4 Se (2 at 2.55 to 2.57 and 2 at 3.23 to 3.25 Å) and 1 Fe at 3.23 Å [1 more Se at 3.60 Å]", "O": "3 Fe (2 at 1.93 and 1 at 2.15 Å) and 1 Ge at 2.01 Å", "Se": "1 Fe at 2.51 Å and 4 Ge (2 at 2.55 to 2.57 and 2 at 3.23 to 3.25 Å)"}, "shortest_distances_of_other_pairs_Å": {"Fe–Fe": 2.99}, "lowest_mixture_of_other_formulas": [{"formula": "FeSe", "space_group": "P4/nmm", "share_of_atoms": 0.5, "formation_energy_eV_per_atom": -0.382, "structure_is_from": "the Materials Project"}, {"formula": "GeO2", "space_group": "P4_2/mnm", "share_of_atoms": 0.375, "formation_energy_eV_per_atom": -1.903, "structure_is_from": "the Materials Project"}, {"formula": "Ge", "share_of_atoms": 0.125}], "energy_above_that_mixture_meV_per_atom": 224}, "notes_on_the_results": {"notes": ["DFT reaches this structure both by itself and after a learned potential has taken the relaxation's first steps. No distortion of lower symmetry was looked for, except any that an order of spins or orbitals brings, so the crystal may be unstable against one.", "The crystal's relaxation moved far from the starting structure.", "Through its 3 O and 1 Se, Fe shares edges with 2 Ge, and corners with 6 Fe (Fe–O–Fe 94 to 113°) and 3 Ge. Through its 1 O and 4 Se, Ge shares edges with 2 Fe and 4 Ge, and corners with 3 Fe and 4 Ge (Ge–Se–Ge 160 to 162°).", "The strongest bonds, judged by their lengths, form layers, and the shortest contact between those is Ge–Se at 3.60 Å.", "The formation energy is relative to ferromagnetic bcc Fe, diamond Ge, O₂ molecules and trigonal Se."]}, "run_times": {"relaxation_and_ground_state": ["The learned potential PET-OMat, first guess at the structure, which DFT may not use (16 atoms): 13 s on 4 vCPUs (Intel Xeon).", "r²SCAN+rVV10 single point, 3 runs (16 atoms): from 18 s (72 k-points, light settings) to 36 s (36 k-points, spin-polarised) on 4 vCPUs (AMD EPYC), summing to 85 s.", "r²SCAN+rVV10 single point, 20 runs (spin-polarised): from 10 s (16 atoms, 64 k-points, light settings) to 29 s (16 atoms, 192 k-points) on 16 vCPUs, summing to 6.3 min.", "r²SCAN+rVV10 relaxation, 5 runs (spin-polarised): from 25 s (16 atoms, 36 k-points, 12 steps) to 78 s (16 atoms, 72 k-points, 17 steps) on 16 vCPUs (AMD EPYC), summing to 3.7 min.", "r²SCAN+rVV10 single point with band energies, 3 runs (32 atoms, 80 k-points, spin-polarised): from 58 s (bands at 24 k-points) to 1.8 min (bands at 70 k-points) on 16 vCPUs (AMD EPYC), summing to 4.2 min.", "Together these used 3.9 vCPU-hours."]}}